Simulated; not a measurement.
{"formula": "Rb5Nb3OF18", "space_group": "I4cm", "property": "Bader charges", "method": {"name": "r²SCAN, with Bader's analysis of the density", "program": "our DFT code", "known_error": "In our tests on over 100 crystals, our DFT code's and VASP's mean charges of an element differed by 0.01 e in the median, and by about 0.3 e at most, in perchlorates, where our DFT code's match a calculation with all the electrons."}, "notes": ["Sites are numbered by element in the order of the structure's list, and are given only where an element's atoms differ by 0.05 e or more.", "A Bader charge is not an oxidation state: in a salt it's usually smaller, and in an alloy it also counts how the atoms share the space.", "Our own script averages the atoms' charges, and gives any maximum of the density on a bond between two like atoms of a non-metal or metalloid to those atoms.", "The remaining notes are on the crystal's structure and ground state.", "In a wide-gap oxide of Ti, V, Nb, Ta, Mo or W, the gap in r²SCAN is typically 0 to 15% below the measured edge of absorption, by our tests."], "structure": {"cell": {"a": 15.425, "c": 7.81}, "sites": [["Rb", "4b", 0.5, 0, 0], ["Rb", "16d", 0.0835, 0.2216, 0.2224], ["Nb", "4a", 0, 0, 0.4964], ["Nb", "8c", 0.1558, 0.6558, 0.2621], ["O", "4a", 0, 0, 0.2677], ["F", "8c", 0.1352, 0.6352, 0.5062], ["F", "8c", 0.143, 0.643, 0.0157], ["F", "8c", 0.2396, 0.7396, 0.1719], ["F", "16d", 0.0287, 0.3596, 0.7463], ["F", "16d", 0.0456, 0.1158, 0.5257], ["F", "16d", 0.1101, 0.2311, 0.8328]], "relaxed_in": "r²SCAN", "starting_structure": "a calculated one from the Materials Project"}, "values": {"mean_charges_e": {"Rb": 0.93, "Nb": 3.11, "O": -1.12, "F": -0.72}, "charges_of_unlike_sites_e": {"Nb1": 3.04, "Nb2": 3.14}, "mean_basin_volumes_Å3": {"Rb": 25.7, "Nb": 8.6, "O": 16.3, "F": 15.9}}, "ground_state": {"method": "r²SCAN", "program": "our DFT code", "energy_above_hull_meV_per_atom": 0, "magnetic_order": "none"}, "run_times": {"this_property": ["Our DFT code, r²SCAN single point with Bader charges (54 atoms, 45 k-points): 42 s on 16 vCPUs (AMD EPYC)."]}}